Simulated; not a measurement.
{"formula": "La5RhS4", "space_group": "I4/mmm", "property": "band gap", "method": {"name": "HSE06, without phonons or spin–orbit coupling", "program": "dft", "known_error": "In our tests HSE06 closed several narrow gaps, of up to 0.3 eV, and an optical one of 0.75 eV. A zero can also be false where the real crystal has a lower symmetry."}, "notes": ["The calculation keeps the crystal's symmetry, so it could miss a gap that needs orbitals or charges to order, or atoms to pair."], "values": {"band_gap_eV": 0.0}, "structure": {"cell": {"a": 4.162, "c": 29.369}, "sites": [["La", "2a", 0, 0, 0], ["La", "4e", 0, 0, 0.2018], ["La", "4e", 0, 0, 0.4018], ["Rh", "2b", 0, 0, 0.5], ["S", "4e", 0, 0, 0.1015], ["S", "4e", 0, 0, 0.3018]], "relaxed_in": "r²SCAN+rVV10", "starting_structure": "a calculated one from the Alexandria database"}, "ground_state": {"method": "r²SCAN+rVV10", "program": "dft", "energy_above_hull_meV_per_atom": 37, "band_gap_eV": 0.0, "magnetic_order": "none"}, "run_times": {"this_property": ["HSE06 single point with band energies (10 atoms, 81 k-points, bands at 7 k-points): 29 s on 16 vCPUs (AMD EPYC).", "HSE06 single point (10 atoms, 81 k-points): 20 s on 16 vCPUs (AMD EPYC).", "Together these used 13 vCPU-minutes."]}}